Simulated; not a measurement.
{"formula": "Ru2MnGa", "space_group": "Fm-3m", "property": "relaxed structure and ground state", "method": {"name": "optB88-vdW", "program": "VASP 6.6.1", "in_general": "The crystal is relaxed with density functional theory in VASP, a plane-wave PAW code, using optB88-vdW, a nonlocal van der Waals functional, with spin. DFT starts from a learned potential's guess (PET-MAD or PET-OMat) where that lies near the starting structure, and from the starting structure too where the guess goes far. A few collinear magnetic orders are tried wherever a moment survives, and the relaxation keeps the starting symmetry unless such an order lowers it. All this is at 0 K, for perfectly ordered crystals, without zero-point energy, spin–orbit coupling or a Hubbard U. VASP gives the energies, forces and stresses, and our own optimiser moves the atoms and the cell, with the stress corrected for the finite cutoff.", "caveats": ["This functional's exchange is a GGA's, which makes a magnetic insulator's gap far too narrow, or closes it. In our test rev-vdW-DF2 gave NiCl₂ 1.0 eV, where HSE06 gave 4.2."]}, "notes": ["This functional's exchange is a GGA's, which makes a magnetic insulator's gap far too narrow, or closes it. In our test rev-vdW-DF2 gave NiCl₂ 1.0 eV, where HSE06 gave 4.2."], "values": {"volume_Å3_per_atom": 13.41, "density_g_per_cm3": 10.12, "formation_energy_eV_per_atom": -0.223, "band_gap_eV": 0.0, "magnetic_order": "antiferromagnetic", "net_spin_moment_μB_per_formula_unit": 0.0, "largest_atomic_spin_moment_μB": 2.56}, "structure": {"cell": {"a": 5.987}, "sites": [["Ru", "8c", 0.25, 0.25, 0.25], ["Mn", "4a", 0, 0, 0], ["Ga", "4b", 0.5, 0.5, 0.5]], "relaxed_in": "optB88-vdW", "starting_structure": "a calculated one from the Materials Cloud three-dimensional crystals database, as copied in the data set Massive Atomic Diversity", "before_relaxation": {"space_group": "Fm-3m", "cell": {"a": 5.913}, "sites": [["Ru", "8c", 0.25, 0.25, 0.25], ["Mn", "4a", 0, 0, 0], ["Ga", "4b", 0.5, 0.5, 0.5]]}}, "notes_on_the_results": {"notes": ["Relaxed Ru₂MnGa: space group Fm-3m, 4 atoms in the primitive cell, 13.41 Å³ per atom, 10.12 g/cm³", "Neighbours: Ru has 4 Mn at 2.59 Å, 4 Ga at 2.59 Å and 6 Ru at 2.99 Å. Mn has 8 Ru at 2.59 Å and 6 Ga at 2.99 Å. Ga has 8 Ru at 2.59 Å and 6 Mn at 2.99 Å.", "Formation energy: −0.223 eV per atom, from hcp Ru (space group P6_3/mmc), antiferromagnetic γ-Mn (space group I4/mmm, not its usual form) and α-Ga (space group Cmce).", "Magnetism: antiferromagnetic, with no net moment. Spins are opposed in half of the Mn–Mn pairs at 4.23 Å and in all at 5.99 Å. The spins form alternating (111) layers, 3.5 Å apart. The moments within atomic spheres, whose radii are about 0.4 of each atom's shortest bond and so grow with it, are Ru ±0.03, Mn ±2.56 μB.", "This is the lowest state found from eight collinear starts. On the structure relaxed from parallel spins, rougher runs with fewer k-points give the states these energies in meV per Mn, by the share of Mn–Mn pairs that are opposed: this order (half at 4.23 Å and all at 5.99 Å), −38; 2/3 at 4.23 Å and 1/3 at 5.99 Å, −23; 2/3 at 4.23 Å and none at 5.99 Å, −18.3; parallel, 0. With each relaxed and with the full k-points, this state lies 38 meV per Mn below parallel spins. The list leaves out the state without moments, which lies at +912.", "Band gap (optB88-vdW): none, so it is a metal. The density of states at the Fermi level, averaged over about 0.1 eV, is 0.38 per eV per atom."]}, "run_times": {"this_calculation": ["VASP, optB88-vdW single point, 13 runs: from 15 s (4 atoms, 432 k-points, light settings) to 3.6 min (8 atoms, 500 k-points, spin-polarised) on 16 vCPUs, summing to 14 min.", "VASP, optB88-vdW single point (16 atoms, 128 k-points, spin-polarised, light settings): 2.5 min on 32 vCPUs (AMD EPYC).", "The learned potential PET-OMat, finite-difference Hessian to precondition DFT's relaxation, 3 runs: from 10 s (8 atoms) to 13 s (4 atoms) on 4 vCPUs (AMD EPYC), summing to 34 s.", "VASP, optB88-vdW relaxation, 3 runs (spin-polarised, 3 steps): from 93 s (4 atoms, 7×7×7 k-mesh) to 11 min (8 atoms, 500 k-points) on 16 vCPUs, summing to 16 min.", "VASP, optB88-vdW single point with band energies (8 atoms, 500 k-points, bands at 150 k-points, spin-polarised): 4.4 min on 16 vCPUs (AMD EPYC).", "Together these used 10 vCPU-hours."]}}